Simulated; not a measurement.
{"formula": "Y3CuGa12", "space_group": "P4/mmm", "property": "relaxed structure and formation energy", "method": {"name": "r²SCAN", "program": "dft", "known_error": "On alloys and other crystals with few anions or none in our tests, it missed measured formation enthalpies by 0.05 eV per atom and volumes by 1.5% on average. Its competing phases and elements may have used any of our builds. Put on one zero, their energies agreed within 0.13 meV per atom in nine of ten, but about one magnetic run in fifty ended in another state."}, "notes": ["The hull is built from a list of measured and predicted phases of these elements, in the same method. Most of those were relaxed by a learned potential and then loosely by DFT, which in a few left the potential's cell as it was.", "In our tests the cohesive energies of 22 transition metals missed by 0.4 eV per atom on average, and a compound carries its elements' errors in proportion.", "The states at the Fermi level are averaged over about 0.1 eV.", "A label such as Y1 counts that element's sites, in the structure's order.", "The formation energy is relative to hcp Y (ferromagnetic in r²SCAN, unlike the real metal; the moments lower that metal by about 40 meV per Y atom), fcc Cu and α-Ga.", "Our list of phases has no other structure of this formula, so none was compared."], "structure": {"cell": {"a": 4.166, "c": 16.873}, "sites": [["Y", "1a", 0, 0, 0], ["Y", "2g", 0, 0, 0.2634], ["Cu", "1b", 0, 0, 0.5], ["Ga", "1c", 0.5, 0.5, 0], ["Ga", "1d", 0.5, 0.5, 0.5], ["Ga", "2h", 0.5, 0.5, 0.2412], ["Ga", "4i", 0, 0.5, 0.1303], ["Ga", "4i", 0, 0.5, 0.3961]], "relaxed_in": "r²SCAN", "before_relaxation": {"source": "a calculated one from the Alexandria database", "space_group": "P4/mmm", "cell": {"a": 4.264, "c": 16.589}, "sites": [["Y", "1a", 0, 0, 0], ["Y", "2g", 0, 0, 0.2624], ["Cu", "1b", 0, 0, 0.5], ["Ga", "1c", 0.5, 0.5, 0], ["Ga", "1d", 0.5, 0.5, 0.5], ["Ga", "2h", 0.5, 0.5, 0.2518], ["Ga", "4i", 0, 0.5, 0.1308], ["Ga", "4i", 0, 0.5, 0.3953]]}}, "values": {"formation_energy_eV_per_atom": -0.371, "energy_above_hull_meV_per_atom": 97, "cohesive_energy_eV_per_atom": 3.52, "band_gap_eV": 0.0, "states_at_fermi_level_per_eV_per_atom": 0.28, "unenhanced_sommerfeld_coefficient_mJ_per_K2_per_mol_of_atoms": 0.67, "density_g_per_cm3": 6.62, "volume_Å3_per_atom": 18.31, "magnetic_order": "none", "dimensions_of_bonding": 3, "is_polar": false, "nearest_neighbours_Å": {"Cu–Ga": 2.72, "Ga–Ga": 2.72, "Y–Ga": 2.95}, "neighbours": {"Y1": "12 Ga (4 at 2.95 and 8 at 3.03 Å) [cuboctahedron]", "Y2": "12 Ga (4 at 2.97 and 8 at 3.06 Å) [cuboctahedron]", "Cu": "12 Ga (8 at 2.72 and 4 at 2.95 Å) [cuboctahedron]", "Ga1": "4 Y at 2.95 Å and 8 Ga at 3.03 Å [cuboctahedron]", "Ga2": "8 Ga at 2.72 Å and 4 Cu at 2.95 Å [cuboctahedron]", "Ga3": "4 Ga at 2.80 Å and 4 Y at 2.97 Å", "Ga4": "8 Ga (2 at 2.80, 4 at 2.95 and 2 at 3.03 Å) and 4 Y (2 at 3.03 and 2 at 3.06 Å) [cuboctahedron]", "Ga5": "2 Cu at 2.72 Å, 6 Ga (2 at 2.72 and 4 at 2.95 Å) and 2 Y at 3.06 Å"}, "shortest_distances_of_other_pairs_Å": {"Y–Cu": 3.99}, "lowest_mixture_of_other_formulas": [{"formula": "YGa6", "space_group": "P4/nbm", "share_of_atoms": 0.481, "formation_energy_eV_per_atom": -0.345, "structure_is_from": "the Materials Project"}, {"formula": "YCuGa3", "space_group": "I4mm", "share_of_atoms": 0.312, "formation_energy_eV_per_atom": -0.542, "structure_is_by_analogy": true}, {"formula": "Y3Ga8", "space_group": "C2/m", "share_of_atoms": 0.206, "formation_energy_eV_per_atom": -0.64, "structure_is_by_analogy": true}], "energy_above_that_mixture_meV_per_atom": 97}, "notes_on_the_results": {"notes": ["DFT reaches this structure both by itself and after a learned potential has taken the relaxation's first steps. No distortion of lower symmetry was looked for, except any that an order of spins or orbitals brings, so the crystal may be unstable against one.", "No moments survive from a start with parallel spins."]}, "run_times": {"relaxation_and_ground_state": ["The learned potential PET-MAD, first guess at the structure, which DFT may not use (16 atoms): 10 s on 4 vCPUs (AMD EPYC).", "r²SCAN single point, 5 runs (16 atoms): from 14 s (32 k-points, spin-polarised) to 45 s (288 k-points) on 4 vCPUs, summing to 2.5 min.", "r²SCAN relaxation, 2 runs (16 atoms): 11 s (243 k-points, 6 steps) and 19 s (288 k-points, 5 steps) on 16 vCPUs.", "r²SCAN relaxation (16 atoms, 50 k-points, 7 steps): 40 s on 4 vCPUs (Intel Xeon).", "r²SCAN single point with band energies (16 atoms, 196 k-points, bands at 102 k-points): 17 s on 16 vCPUs (Intel Xeon).", "Together these used 26 vCPU-minutes."]}}